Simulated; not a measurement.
{"formula": "Hf3GaCN", "space_group": "P-3m1", "property": "relaxed structure and formation energy", "method": {"name": "r²SCAN", "program": "dft", "known_error": "On alloys and other crystals with few anions or none in our tests, it missed measured formation enthalpies by 0.05 eV per atom and volumes by 1.5% on average. Its competing phases and elements may have used any of our builds. Put on one zero, their energies agreed within 0.13 meV per atom in nine of ten, but about one magnetic run in fifty ended in another state."}, "notes": ["A learned potential took the relaxation's first steps, and DFT finished it. No distortion of lower symmetry was looked for, except any that an order of spins or orbitals brings, so the crystal may be unstable against one.", "The values with spin–orbit coupling rest on a further run, with no atom moved. All the others leave it out.", "The hull is built from a list of measured and predicted phases of these elements, in the same method. Most of those were relaxed by a learned potential and then loosely by DFT, which in a few left the potential's cell as it was.", "In our tests the cohesive energies of 22 transition metals missed by 0.4 eV per atom on average, and a compound carries its elements' errors in proportion.", "The states at the Fermi level are averaged over about 0.1 eV.", "A label such as Hf1 counts that element's sites, in the structure's order.", "Our list of phases has no other structure of this formula, so none was compared."], "values": {"formation_energy_eV_per_atom": -1.181, "energy_above_hull_meV_per_atom": 66, "cohesive_energy_eV_per_atom": 6.9, "band_gap_eV": 0.0, "states_at_fermi_level_per_eV_per_atom": 0.3, "unenhanced_sommerfeld_coefficient_mJ_per_K2_per_mol_of_atoms": 0.7, "density_g_per_cm3": 12.01, "volume_Å3_per_atom": 14.54, "magnetic_order": "none", "formation_energy_with_spin_orbit_eV_per_atom": -1.181, "band_gap_with_spin_orbit_eV": 0.0, "states_at_fermi_level_with_spin_orbit_per_eV_per_atom": 0.31, "dimensions_of_bonding": 3, "is_polar": false, "nearest_neighbours_Å": {"Hf–C": 2.22, "Hf–N": 2.27, "Hf–Ga": 2.87}, "neighbours": {"Hf1": "6 N at 2.27 Å and 12 Hf (6 at 3.17 and 6 at 3.25 Å) [HfN₆ octahedron]", "Hf2": "6 C at 2.34 Å and 12 Hf (6 at 3.18 and 6 at 3.25 Å) [HfC₆ octahedron]", "Hf3": "3 N at 2.27 Å, 3 Ga at 2.87 Å and 9 Hf (3 at 3.17 and 6 at 3.25 Å)", "Hf4": "3 C at 2.22 Å, 3 Ga at 2.92 Å and 9 Hf (3 at 3.18 and 6 at 3.25 Å)", "Ga": "6 Hf (3 at 2.87 and 3 at 2.92 Å) and 6 Ga at 3.25 Å [anticuboctahedron]", "C": "6 Hf (3 at 2.22 and 3 at 2.34 Å) [CHf₆ octahedron, angles 88 to 94°]", "N": "6 Hf at 2.27 Å [NHf₆ octahedron]"}, "lowest_mixture_of_other_formulas": [{"formula": "Hf2CN", "space_group": "I4_1/amd", "share_of_atoms": 0.667, "formation_energy_eV_per_atom": -1.568, "structure_is_from": "our own calculations"}, {"formula": "HfGa", "space_group": "I4_1/amd", "share_of_atoms": 0.333, "formation_energy_eV_per_atom": -0.604, "structure_is_by_analogy": true}], "energy_above_that_mixture_meV_per_atom": 66}, "structure": {"cell": {"a": 3.253, "c": 19.041}, "sites": [["Hf", "1a", 0, 0, 0], ["Hf", "1b", 0, 0, 0.5], ["Hf", "2d", "1/3", "2/3", 0.1339], ["Hf", "2d", "1/3", "2/3", 0.365], ["Ga", "2c", 0, 0, 0.2478], ["C", "2d", "1/3", "2/3", 0.573], ["N", "2d", "1/3", "2/3", 0.933]], "relaxed_in": "r²SCAN", "before_relaxation": {"source": "a calculated one from the Open Quantum Materials Database", "space_group": "P-3m1", "cell": {"a": 3.257, "c": 19.113}, "sites": [["Hf", "1a", 0, 0, 0], ["Hf", "1b", 0, 0, 0.5], ["Hf", "2d", "1/3", "2/3", 0.1335], ["Hf", "2d", "1/3", "2/3", 0.3654], ["Ga", "2c", 0, 0, 0.2479], ["C", "2d", "1/3", "2/3", 0.5728], ["N", "2d", "1/3", "2/3", 0.9324]]}}, "notes_on_the_results": {"notes": ["Through its 0 to 6 C and 0 to 6 N, each Hf shares edges with 3 to 12 Hf, and corners with 6 to 9 Hf (Hf–N/C–Hf 92 to 180°). That count leaves out Ga.", "The formation energy is relative to hcp Hf, α-Ga, graphite and N₂ molecules.", "The HfGa in the mixture lies 29 meV per atom below a measured form, which is in space group Pbcm (COD 1522450).", "No lower state came from starting with parallel or opposed spins.", "Its electrons could fill whole bands, but these overlap the next by at least 1.40 eV."]}, "run_times": {"relaxation_and_ground_state": ["The learned potential PET-MAD, first guess at the structure, which DFT may not use (12 atoms): 17 s on 4 vCPUs (AMD EPYC).", "r²SCAN single point, 9 runs (12 atoms): from 13 s (242 k-points, light settings) to 30 s (225 k-points, spin-polarised, light settings) on 4 vCPUs (AMD EPYC), summing to 3.0 min.", "r²SCAN single point, 3 runs (24 atoms, spin-polarised, light settings): from 12 s (121 k-points) to 43 s (144 k-points) on 16 vCPUs (AMD EPYC), summing to 90 s.", "r²SCAN relaxation (12 atoms, 288 k-points, 5 steps): 13 s on 16 vCPUs (AMD EPYC).", "r²SCAN single point with band energies (12 atoms, 288 k-points, bands at 172 k-points): 13 s on 16 vCPUs (AMD EPYC).", "r²SCAN single point with density of states (12 atoms, 144 k-points, 1,152-point k-mesh for the density of states): 12 s on 16 vCPUs (AMD EPYC).", "r²SCAN+SOC single point with density of states (12 atoms, 144 k-points, 1,152-point k-mesh for the density of states): 27 s on 16 vCPUs (AMD EPYC).", "Together these used 55 vCPU-minutes."]}}